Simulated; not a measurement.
{"formula": "CuGaSeS", "space_group": "I2_12_12_1", "property": "point defect", "of": {"defect": "Cu vacancy"}, "method": {"name": "HSE06 supercell at one k-point, with the atoms held where r²SCAN left them after a search in PBEsol, and corrected for its size", "program": "VASP 6.6.1, with our DFT code for the band gap and the permittivities, and pydefect 0.10.1 for the correction", "known_error": "This sort of defect wasn't checked systematically, but donors' levels deeper than 0.1 eV were 0.3 eV from measured ones on average, and anion vacancies' 0.5 eV."}, "notes": ["Charges from +1 to −1 were calculated, in a supercell of 48 atoms whose images lie 10.2 Å apart. There, at one mean-value k-point, away from Γ, VASP relaxed six defect structures with PBEsol, and then, with r²SCAN, the best at each charge that the defect held. A relaxation stops, often at its first step in the second functional, once it is predicted to gain under 4 meV more in the first or 8 meV in the second, and that gain is counted. One that runs out of steps may have up to 50 meV left. The size correction (after Kumagai and Oba) uses a static permittivity of 10.4 to 11.2 by axis.", "A shallow level's depth isn't the hybrid's own, since the model takes its mass and permittivity from the study in r²SCAN.", "The remaining notes are on the crystal's structure and ground state.", "r²SCAN puts Cu's and Ag's filled d levels too high, so such a compound's gap is typically 0.6 to 1.1 eV too narrow, and can close."], "caution": "Some of these results are doubtful; see the notes after them.", "structure": {"cell": {"a": 5.437, "b": 5.477, "c": 10.821}, "sites": [["Cu", "4c", 0, 0.25, 0.1101], ["Ga", "4c", 0, 0.25, 0.6216], ["Se", "4a", 0.7593, 0, 0.25], ["S", "4b", 0.25, 0.9949, 0]], "relaxed_in": "r²SCAN", "starting_structure": "a calculated one from the Materials Project"}, "values": {"host_band_gap_eV": 1.74, "stable_charges": [0, -1], "transition_levels": [{"charges": "0/-1", "above_valence_band_eV": 0.06, "below_conduction_band_eV": 1.68, "kind": "shallow acceptor"}]}, "ground_state": {"method": "r²SCAN", "program": "our DFT code", "energy_above_hull_meV_per_atom": 8, "magnetic_order": "none"}, "notes_on_the_results": {"notes": ["VASP then ran HSE06 on two of the defect's structures and on the perfect cell, with the atoms held. Those are the states that were stable in r²SCAN or might become so, and the hybrid hasn't tested any other charge. The valence-band top is the perfect cell's highest level, moved by r²SCAN's step from its k-point to the true top, and the gap of 1.7 eV is HSE06's by our DFT code.", "As the Fermi level rises through the gap, the defect's charge goes from 0 to −1. (0/−1) is shallow: no deeper state of its hole was found, and a hydrogen-like model with a calculated band mass of 0.51 free-electron masses binds it by roughly 0.06 eV. No positive state was found to be stable in the gap.", "Counting from the valence-band top, the study from r²SCAN's energies, in the same gap, has (0/−1) shallow, about 0.06 eV from the valence-band top by a hydrogen-like model.", "At a charge of −1, its 2 nearest S (at first 2.28 Å away) move by under 0.05 Å on average, and its 2 nearest Se (at first 2.42 Å away) move about 0.15 Å inwards.", "In HSE06 some of the charge is in a band at a charge of 0, so that state is left out.", "These further numbers aren't settled. A state at a charge of 0 isn't counted, since some of the charge is in a band. If it is counted, then by HSE06's own states, at 0 and −1, (0/−1) lies 0.14 eV above the valence-band top. The energy of so spread a hole depends on the cell. At its one k-point, the perfect crystal's highest filled level lies 0.12 eV below the valence-band top, and the hole gains up to 0.14 eV by exchange with itself."]}, "run_times": {"this_property": ["Our DFT code, r²SCAN single point (8 atoms, 72 k-points): 7 s on 4 vCPUs (Intel Xeon 6975P-C).", "Our DFT code, HSE06 single point with band energies (8 atoms, 5×5×5 k-mesh, bands at 1 k-point): 80 s on 16 vCPUs (AMD EPYC).", "Our DFT code, r²SCAN single point with band energies (8 atoms, 128 k-points, bands at 4 k-points): 19 s on 4 vCPUs (AMD EPYC).", "Our DFT code, r²SCAN DFPT Γ-point phonons, permittivity and Born charges with their ground state (8 atoms, 128 k-points, 10×10×10 k-mesh for the density and further k-points of its own for the field's response): 81 s on 16 vCPUs (AMD EPYC).", "pydefect, finite-size charge corrections, 6 runs: 2 to 3 s each on 4 vCPUs, summing to 13 s.", "Its runs, timed or not, include those on the perfect crystal, and the semilocal search for the defect's structures."]}}